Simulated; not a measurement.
{"formula": "Cu2HgSiTeS3", "space_group": "Cm", "property": "point defect", "of": {"defect": "N on S's site", "site": ["S", "2a", 0.8876, 0, 0.7272]}, "method": {"name": "r²SCAN supercell at one k-point, searched from several starting structures in PBEsol, corrected for its size, and set against HSE06's band edges", "program": "VASP 6.6.1, with our DFT code for the band edges and the permittivity, and pydefect 0.10.1 for the correction", "known_error": "Twenty-four acceptors' levels were 0.26 eV from measured ones on average, and mostly too deep, and localised holes were up to 0.8 eV too deep; formation energies were 0.5 eV off for Schottky and Frenkel pairs, nearly all in halides, and a like calculation of neutral oxygen vacancies was 0.8 eV off."}, "notes": ["Only the nearest neighbours are listed, so longer bonds may be left out.", "The remaining notes are on the crystal's structure and ground state.", "r²SCAN puts Cu's and Ag's filled d levels too high, so such a compound's gap is typically 0.6 to 1.1 eV too narrow, and can close."], "caution": "Some of these results are doubtful; see the notes after them.", "structure": {"cell": {"a": 8.026, "b": 7.975, "c": 6.559, "beta": 125.86}, "sites": [["Cu", "4b", 0, 0.2242, 0], ["Hg", "2a", 0.4974, 0, 0.4831], ["Si", "2a", 0.9566, 0, 0.454], ["Te", "2a", 0.341, 0, 0.7563], ["S", "2a", 0.8876, 0, 0.7272], ["S", "4b", 0.348, 0.2834, 0.2122]], "relaxed_in": "r²SCAN", "starting_structure": "a calculated one from the Open Quantum Materials Database"}, "values": {"host_band_gap_eV": 1.21, "stable_charges": [0, -1], "further_charges_may_be_stable": true, "transition_levels": [{"charges": "0/-1", "above_valence_band_eV": 0.58, "below_conduction_band_eV": 0.63}], "formation_energy_with_fermi_level_at_valence_band_top_eV": {"0": 2.75, "-1": 3.33}, "formation_energy_with_fermi_level_in_mid_gap_eV": 2.73, "growth_for_these_energies": {"favours_the_defect": "most", "chemical_potentials_from_elements_at_0_K_eV": {"N": -2.03, "S": -1.0}, "in_equilibrium_with": ["the phases into which the crystal would decompose, in its place", "solid Cu₄Si from our own calculations", "solid SiS₂ from the Materials Project", "solid Cu₅Si₂S₇ (structure by analogy)", "solid Si₃N₄ from the Materials Project"]}, "unpaired_electrons": {"0": 1, "-1": 0}}, "ground_state": {"method": "r²SCAN", "program": "our DFT code", "energy_above_hull_meV_per_atom": 91, "magnetic_order": "none"}, "notes_on_the_results": {"notes": ["Charges from +1 to −1 were calculated, in a supercell of 48 atoms whose images lie 10.3 Å apart. There, at one mean-value k-point, away from Γ, VASP relaxed ten defect structures with PBEsol, and then, with r²SCAN, the best at each charge that the defect held. A relaxation stops, often at its first step in the second functional, once it is predicted to gain under 4 meV more in the first or 8 meV in the second, and that gain is counted. One that runs out of steps may have up to 50 meV left. The size correction (after Kumagai and Oba) uses a static permittivity of 12 to 21 by axis. Of two sites it is on the one that is lowest at a charge of −1, by 0.13 eV in PBEsol. Its other charges were started only there, and on another site its levels may differ.", "Aligned by the mean electrostatic potential, HSE06's valence-band top lies 0.58 eV below r²SCAN's, and its conduction-band bottom 0.11 eV above r²SCAN's, whose gap is 0.53 eV with the supercell's settings. These values leave out spin–orbit coupling, which hardly changes the ground state's gap. Unless it is said below, a deep level stays put while those edges move, so its depth changes by that edge's shift.", "At the level (0/−1) the hole is localised on and around one Cu (one with 1 N, 1 S and 1 Te neighbours), though it is at the point of spreading. Its energy is taken from the orbital that it empties, in the distorted cell with that orbital filled, since r²SCAN would spread it out, and moves with the valence-band top from r²SCAN to HSE06. In our tests holes that spread this far over their neighbours came out 0.2 to 0.3 eV too deep in a cell of the usual size. It isn't known whether the defect can turn positive, since no starting structure put a second hole into the first one's distortion.", "At a charge of −1, it has 1 Si at 1.68 Å, 2 Cu at 1.95 Å and 1 Hg at 2.26 Å, where S had 1 Si at 2.16 Å, 2 Cu at 2.31 Å and 1 Hg at 2.55 Å, and lies 0.3 Å off the site, and 2 Cu atoms have moved 0.8 to 0.9 Å towards the defect's site. At a charge of 0 the defect has the localised hole. 29% of its orbital is on one Cu, with 29% on another Cu and 9% on one N nearby. The first Cu's bond to N, of 1.95 Å, shortens by 0.04 Å, its bond to S, of 2.29 Å, lengthens by 0.01 Å, and its bond to Te, of 2.69 Å, hardly changes. Farther out, one Hg at 2.90 Å moves most, by 0.15 Å.", "These energies put the crystal 91 meV per atom above its competing phases of other formulas, so it is taken as level with them, which narrows the chemical potentials' range or fixes them.", "The following capture's numbers are only for information, and aren't settled, since the carrier is loosely trapped, and in GaN such a one's emission came out 0.8 eV too low. At a charge of 0 the defect can capture an electron from the conduction-band bottom, which frees 0.63 eV. The atoms then move, by 3.0 amu^½ Å in mass-weighted distance, and give 0.15 eV to phonons, so the emission peaks at 0.48 eV. Of that relaxation, 0.07 eV is the correction for the cell's size, mostly for the ions' polarisation beyond it. The motion and its forces are only those within the cell. By the forces that set off that motion, the phonons' mean energy is 51 meV, and so the Huang–Rhys factor is 3.0. That makes the band 0.21 eV wide at half its height in the cold, and 0.24 eV at 300 K. The two states' parabolas cross 0.37 eV up, which is the classical barrier to capture without light. Any error in HSE06's gap passes into these energies.", "N₂ is taken as no richer than at 1000 K and 1 bar, and all else is at 0 K. No growth is in equilibrium with so unstable a crystal. Its own atoms' chemical potentials are on average 0.09 eV higher than those that are used, and one element's may be many times that, which would shift the formation energies, but not the levels."]}, "run_times": {"this_property": ["Our DFT code, r²SCAN single point (8 atoms, 60 k-points): 6 s on 4 vCPUs (AMD EPYC 9R45).", "Our DFT code, HSE06 single point with band energies (8 atoms, 80 k-points, bands at 2 k-points): 82 s on 16 vCPUs (Intel Xeon).", "Our DFT code, r²SCAN single point with band energies (8 atoms, 5×5×5 k-mesh, bands at 4 k-points): 12 s on 4 vCPUs (Intel Xeon).", "Our DFT code, r²SCAN DFPT Γ-point phonons, permittivity and Born charges with their ground state (8 atoms, 245 k-points, further k-points of its own for the field's response): 90 s on 16 vCPUs (AMD EPYC).", "pydefect, finite-size charge corrections, 16 runs: 2 to 3 s each on 4 vCPUs, summing to 33 s.", "Its runs, timed or not, include those on the perfect crystal, and any on an element, but not those behind its hull of competing phases."]}}